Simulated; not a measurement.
{"formula": "Cs2KMnF6", "space_group": "I4/mmm", "property": "the thermal expansion, the Grüneisen parameter, and the volume and bulk modulus when warm", "method": {"name": "quasi-harmonic phonons, starting from the crystal as relaxed in r²SCAN+U (U = 1.7 eV on Mn)", "program": "The DFT code; the learned potential PET-OMat", "settings": {"functional": "PBEsol", "axes": false}, "run_in": "PBEsol", "by_quantity": ["bulk modulus: PBEsol, Reuss's bound at 300 K, on the crystal relaxed again in that", "Grüneisen parameter: PBEsol, quasi-harmonic to first order, at 300 K, on the crystal relaxed again in that", "heat capacity: PBEsol, quasi-harmonic to first order, at constant pressure, with the electrons' part, if any, at 300 K, on the crystal relaxed again in that", "linear thermal expansion: PBEsol, quasi-harmonic to first order, at 300 K, on the crystal relaxed again in that; a mean over directions"], "in_general": "Phonons at a few wavevectors are calculated with the crystal pulled and pushed, after relaxing it in the chosen functional. Grüneisen's relation gives the expansion, at the volume of 0 K. Further anharmonicity and magnetic disorder are left out. For 50 simple crystals at 300 K, PBEsol and r²SCAN were typically 5–10% off measurement, and one time in ten a quarter off (Adachi, 2009; Corruccini and Gniewek, 1961; others). The DFT code gives the forces and stresses. Our own scripts take the compliance and the phonons by finite differences, and sum over the modes. Learned potentials, on structures that they relaxed, usually guide the choice of wavevectors and swelling.", "caveats": ["Learned potentials only chose its wavevectors and screened its stability.", "Here the full approximation takes each frequency as a straight line in the strain. In our test on seven cubic crystals, a fifth to a third of its rise over the first-order value came from that simplification.", "This first-order formula was chosen here over the full quasi-harmonic one because it matched measured expansions better, and this crystal may have been among those compared."]}, "caution": "Some of these results are doubtful; see the notes after them.", "structure": {"cell": {"a": 6.293, "c": 9.332}, "sites": [["Cs", "4d", 0, 0.5, 0.25], ["K", "2a", 0, 0, 0], ["Mn", "2b", 0, 0, 0.5], ["F", "4e", 0, 0, 0.2743], ["F", "8h", 0.2893, 0.2893, 0]], "relaxed_in": "r²SCAN+U (U = 1.7 eV on Mn)", "starting_structure": "a calculated one from the Materials Project"}, "values": {"mean_linear_thermal_expansion_at_300_K_by_PBEsol_in_10⁻⁶/K": 33.6, "mean_linear_thermal_expansion_from_300_to_1000_K_by_PBEsol_in_10⁻⁶/K": null, "mean_Grüneisen_parameter_at_300_K_by_PBEsol": 1.72, "thermal_pressure_coefficient_at_300_K_by_PBEsol_in_MPa/K": 3.52, "Reuss_bulk_modulus_at_300_K_by_PBEsol_in_GPa": "30.5 (and 36.6 at 0 K without vibrations)", "heat_capacity_at_constant_pressure_at_300_K_by_PBEsol_in_J/(K·mol_of_atoms)": 23.8, "volume_at_300_K_with_vibrations_by_PBEsol_in_Å³_per_atom": "18.83 (and 18.22 without them)", "mean_linear_thermal_expansion_at_300_K_in_the_full_quasi-harmonic_approximation_by_PBEsol_in_10⁻⁶/K": null, "share_of_the_positive_part_of_the_expansion_at_300_K_that_modes_with_a_negative_Grüneisen_parameter_cancel_by_PBEsol_in_%": 0}, "notes_on_the_results": {"notes": ["Thermal expansion, quasi-harmonic to first order, in the DFT code with PBEsol, after relaxing the crystal again in that method, to 18.22 Å³ per atom. Its largest moment there is 3.15 μB, where r²SCAN+U gave 3.31. The phonons are frozen waves at one special wavevector, in a supercell of 20 atoms, with the crystal pulled and pushed by up to 0.8%. The wavevectors were chosen by the learned potential PET-OMat, which gives 32.4 × 10⁻⁶/K for the mean coefficient, on a structure that the potential relaxed and DFT didn't. In our tests such a set typically missed a denser one's mean coefficient by 1%, and one time in ten by 4%.", "At 300 K the mean linear coefficient is 33.6 × 10⁻⁶/K. The mean coefficient is 26.8 at 100 K, 32.0 at 200 K, 34.3 at 400 K and 34.7 at 500 K. By 700 K its mean length has changed by over 1.7%, beyond which this first-order theory isn't trusted. At face value, and if the crystal stays solid, it gives 35.0 at 700 K, 35.2 at 1000 K, 35.2 at 1300 K and an average of 34.8 from 300 to 1000 K, which isn't counted as a result. The modes and the stiffness are kept as at 0 K, so a real crystal's coefficient usually rises further when hot.", "At 300 K the coefficient is the mean Grüneisen parameter, 1.72, times the heat capacity, 2.04 J/(K cm³), over three times the bulk modulus, 34.9 GPa by Reuss's bound, all at the volume that zero-point motion gives at 0 K. The first two multiply to the thermal pressure coefficient, by which the pressure rises at fixed volume: 3.52 MPa/K. The full quasi-harmonic approximation, which lets the crystal soften as it swells, gives 46.0 × 10⁻⁶/K, which differs by over 15%, and so isn't counted as a result. In our test on alkali halides it was, in PBEsol, 30 to 60% above measurement, and in r²SCAN 10 to 25%, while the first-order value was within 10% in both. Here the full approximation takes each frequency as a straight line in the strain. In our test on seven cubic crystals, a fifth to a third of its rise over the first-order value came from that simplification.", "The lowest third of the modes, at 61 cm⁻¹ on average and with 58% of their kinetic energy on Cs, have a Grüneisen parameter of 2.68, and add 19.1 × 10⁻⁶/K to the mean coefficient. For the middle third (153 cm⁻¹, 63% on F) those are 1.49 and 10.2, and for the highest (364 cm⁻¹, 80% on F) 0.78 and 4.3. In our test, a finer set of wavevectors typically moved such a parameter by under 0.1, but by up to 0.4, and a frequency by up to 6%. No mode at these wavevectors has a negative Grüneisen parameter.", "Zero-point motion changes the static crystal's volume by +0.97%, and warming to 300 K by a further +2.39%, which makes 18.83 Å³ per atom. That takes the bulk modulus from the static crystal's 36.6 GPa to 30.5. The heat capacity at 300 K is 22.6 J/(K·mol of atoms) at constant volume, and 23.8 at constant pressure.", "The calculated modes' frequencies follow, in cm⁻¹ at the volume of 0 K, with each one's Grüneisen parameter under an even pressure in brackets. At q = (1/2, 0, 1/2): 48 (2.21), 49 (2.46), 49 (3.12), 50 (2.14), 56 (3.01), 58 (2.30), 60 (2.80), 72 (2.77), 80 (2.31), 88 (3.70), 89 (3.31), 116 (1.90), 143 (0.74), 146 (1.71), 149 (2.27), 154 (2.27), 157 (0.84), 164 (0.64), 193 (0.56), 214 (0.54), 261 (0.27), 264 (0.32), 266 (0.23), 279 (0.36), 295 (2.09), 311 (2.14), 333 (0.57), 521 (0.63), 533 (0.56), 573 (0.53). Here q is in the reciprocal axes of the conventional cell.", "In DFT the crystal is stable at the wavevectors that were calculated, near the volume that zero-point motion gives it, and hasn't been tested elsewhere. It is stable throughout the zone in the learned potential PET-OMat, on a structure that the potential relaxed and DFT didn't. Left out are defects, melting and other changes of phase, and any anharmonicity beyond the modes' shift with strain. The spins keep their order at 0 K, so what its loss does to the volume, which makes Invar and other magnets shrink, is left out too."], "on_the_method": {"caveats": ["The wavevectors were chosen by the learned potential PET-OMat, which gives 32.4 × 10⁻⁶/K for the mean coefficient, on a structure that the potential relaxed and DFT didn't. In our tests such a set typically missed a denser one's mean coefficient by 1%, and one time in ten by 4%.", "The full quasi-harmonic approximation, which lets the crystal soften as it swells and here, as a simplification, takes each frequency as a straight line in the strain, gives 46.0 × 10⁻⁶/K, which differs by over 15%, and so isn't counted as a result. In our test on alkali halides it was, in PBEsol, 30 to 60% above measurement, and in r²SCAN 10 to 25%, while the first-order value was within 10% in both.", "For the middle third (153 cm⁻¹, 63% on F) those are 1.49 and 10.2, and for the highest (364 cm⁻¹, 80% on F) 0.78 and 4.3. In our test, a finer set of wavevectors typically moved such a parameter by under 0.1, but by up to 0.4, and a frequency by up to 6%."]}}, "run_times": {"this_calculation": ["PBEsol single point, 15 runs (10 atoms, spin-polarised): from 4 s (75 k-points) to 25 s (7×7×7 k-mesh) on 4 vCPUs, summing to 3.3 min.", "PBEsol single point, 18 runs (20 atoms, 168 k-points, spin-polarised, 531 eV cutoff): 58 s to 2.5 min each on 16 vCPUs, summing to 25 min.", "PBEsol relaxation (10 atoms, 5×5×5 k-mesh, spin-polarised, 5 steps): 38 s on 4 vCPUs (Intel Xeon).", "The learned potential PET-OMat, relaxation, and quasi-harmonic phonons in supercells (10-atom unit cell): 36 s on 4 vCPUs (AMD EPYC).", "Together these used 7.0 vCPU-hours."]}}